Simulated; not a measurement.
{"formula": "ScHfFeRu", "space_group": "F-43m", "property": "orbital make-up of the electronic states", "method": {"name": "r²SCAN, with Löwdin's projections of the states", "program": "our DFT code", "known_error": "In our tests on 61 crystals, our DFT code and VASP agreed within 0.05 eV on a centre and 1 point on a share nine times in ten, but another choice of orbitals often changes a share by 10 to 60% of itself, and typically moves a centre by 0.1 eV, or by 0.3 for an early metal's d and 0.7 for a metal's p."}, "notes": ["Our DFT code projects the states on free atoms' orbitals, made orthogonal by Löwdin's method, and our own script averages over energy, so counts and shares are approximate.", "A shell's centre is the mean energy of the middle 80% of its filled states, over all its element's atoms, and its marks are the means around their 10% and 90% points. Its count includes its share of the bonds, so a formally empty shell has one too.", "Energies are from the Fermi level, and states are counted down to −12 eV, or −17 for Sc 3d and Hf 5d. A shell may have gaps between its marks, so its centre is a mean and needn't be a level. Weight in a distant band can pull a mark far out, and the centre too.", "Densities of states are of both spins, and are converged to about 5%, except beside narrow peaks and in dips. Those at the Fermi level are averaged over about 0.1 eV, so beside a steep edge they take in its tail.", "The rest of the states lies in shells that aren't named, such as most elements' outer s, or in no orbital, as between the atoms. Most metals' empty p shells aren't projected on, so their neighbours' counts and shares take in part of that weight.", "The d shell of Sc is wide enough to take in part of the neighbours' states, so its weight in the filled states and at the Fermi level can be too high.", "These states are calculated without spin–orbit coupling, which would split Hf 5d.", "The remaining notes are on the crystal's structure and ground state.", "r²SCAN puts the magnetic metals Cr, Fe and Co too low in energy beside many of their compounds, so one that has been made can seem unstable, most of all where that element is among its competing phases.", "r²SCAN can give a metal moments that are too large, or that the real one lacks, and can choose the wrong order."], "caution": "The crystal's structure or ground state is in some doubt; see the notes after the results.", "structure": {"cell": {"a": 6.348}, "sites": [["Sc", "4a", 0, 0, 0], ["Hf", "4b", 0.5, 0.5, 0.5], ["Fe", "4c", 0.25, 0.25, 0.25], ["Ru", "4d", 0.75, 0.75, 0.75]], "relaxed_in": "r²SCAN", "starting_structure": "a calculated one from the Alexandria database"}, "values": {"filled_shells": {"Sc 3d": {"electrons_per_atom": 1.9, "centre_eV": -1.83, "lower_mark_eV": -3.6, "upper_mark_eV": -0.3}, "Hf 5d": {"electrons_per_atom": 3.0, "centre_eV": -2.09, "lower_mark_eV": -3.6, "upper_mark_eV": -0.5}, "Fe 3d": {"electrons_per_atom": 7.0, "centre_eV": -1.06, "lower_mark_eV": -2.6, "upper_mark_eV": -0.3}, "Ru 4d": {"electrons_per_atom": 7.5, "centre_eV": -2.2, "lower_mark_eV": -3.4, "upper_mark_eV": -0.8}}, "states_at_the_fermi_level_per_eV_per_atom": 0.64, "mean_states_per_eV_per_atom_in_ranges_from_the_fermi_level": {"−1.5 to 0 eV": 1.59, "−0.3 to 0 eV": 1.21, "0 to 0.3 eV": 0.44, "0 to 1.5 eV": 0.47}, "shares_at_the_fermi_level_percent": {"Fe 3d": 35, "Hf 5d": 16, "Sc 3d": 13, "Ru 4d": 12, "the rest": 24}, "states_at_the_fermi_level_per_eV_per_atom_of_its_element": {"Sc 3d": 0.34, "Hf 5d": 0.4, "Fe 3d": 0.88, "Ru 4d": 0.32}}, "ground_state": {"method": "r²SCAN", "program": "our DFT code", "energy_above_hull_meV_per_atom": 154, "magnetic_order": "antiferromagnetic"}, "notes_on_the_results": {"notes": ["Within 1.5 eV of the Fermi level the density of states, per eV and atom and averaged over about 0.1 eV, is highest (2.51) at −1.05 eV. It stays above half of that from −1.33 to −0.18 eV. Within 1.5 eV of the Fermi level it is lowest (0.16) at +0.70 eV.", "The remaining notes are on the crystal's structure and ground state.", "In its magnetic order, a distortion strains the crystal by up to 0.3%, which is averaged out in the structure that is given."]}, "run_times": {"this_property": ["Our DFT code, r²SCAN single point with density of states, 2 runs (8 atoms, 9×9×9 k-mesh, 17×17×17 k-mesh for the density of states, spin-polarised): 44 to 81 s each on 16 vCPUs."]}}